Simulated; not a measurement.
{"material": "amorphous Ti₀.₆Ga₀.₄O₁.₈ on GaN", "family": "amorphous insulators on GaN and silicon carbide", "design": {"channel": "GaN", "host": "Ti", "guest": "Ga", "share": 0.4, "nitrogen": 0}, "what": "one periodic stack of amorphous Ti₀.₆Ga₀.₄O₁.₈ and GaN(0001), with two interfaces", "formula": "Ga136Ti24H18N120O81", "method": "Quenched from the melt with the learned potential PET-MAD, and partly relaxed in r²SCAN with the channel's inner planes held. The barriers use this stack's line-up, HSE06 edges for the channel, and dielectric-dependent PBE0 edges for the vibrating glass. The channel is two mirrored halves, whose backs are capped with hydrogen and face each other across a gap.", "check_against_measurements": {"summary": "Barriers for holes were compared with 18 photoemission values from three groups, mostly of simple oxides on GaN. A change of insulator within one group's values was 0.63 eV off, against 1.03 eV for predicting no change, but among the metal oxides alone it was hardly better than predicting no change. Barriers for electrons failed the same check (1.6 eV off, no better than no change), and oxynitrides, the interface's own dipole and the other properties are unchecked.", "properties": {"barrier for holes": {"bar": "missed, with an error in a change of 0.63 eV, where 0.5 was allowed and predicting no change gives 1.03", "least_change_taken_as_resolved": "0.65 eV"}}, "failed": {"barrier for electrons": "an error in a change of 1.63 eV, against a bar of 0.50 and 1.60 for predicting no change"}}, "caveats": ["The hybrid's gaps of these glasses can miss those of real films by about 2 eV either way. Silica's is 9.9 eV against a measured 8.9 (Afanas'ev and Stesmans, 2000), and MgO's barriers on GaN are 2.3 eV for holes and 0.1 for electrons, against a measured 1.2 and 2.8 (Supardan and colleagues, 2019)."], "caution": "Some of these results are doubtful; see the notes after them.", "against_photoemission": "This very pair wasn't compared. In the check's TiO₂ on GaN, the insulator's conduction edge over the channel's valence edge is 0.53 eV above one group's measured value, and the barrier for holes is 0.34 eV above one group's measured value. This design may miss by another amount.", "quench_ps": 14.7, "barriers_ev": {"electrons": 1.281, "holes": 0.722}, "r2scan_gap_at_one_k_point_ev": 2.092, "largest_force_left_ev_angstrom": 0.095, "structure_from_learned_potential": {"lattice_angstrom": [[9.567, 5.524, 0.0], [-9.567, 5.524, 0.0], [0.0, 0.0, 46.013]], "sites_fractional": [["Ga", 0.9977, 0.5016, 0.6122], ["Ga", 0.1652, 0.8358, 0.609], ["Ga", 0.0004, 0.003, 0.6099], ["Ga", 0.1677, 0.3349, 0.6089], ["Ga", 0.335, 0.6737, 0.6124], ["Ga", 0.3359, 0.1688, 0.6101], ["Ga", 0.4965, 0.5013, 0.6084], ["Ga", 0.6712, 0.8364, 0.6105], ["Ga", 0.502, 0.0033, 0.6094], ["Ga", 0.6672, 0.3384, 0.6074], ["Ga", 0.834, 0.6722, 0.608], ["Ga", 0.8355, 0.17, 0.6105], ["N", 0.1653, 0.6656, 0.5969], ["N", 0.3341, 0.0022, 0.5957], ["N", 0.1688, 0.1675, 0.5958], ["N", 0.3319, 0.5054, 0.5965], ["N", 0.5037, 0.8365, 0.5969], ["N", 0.4987, 0.3359, 0.5946], ["N", 0.6642, 0.6669, 0.5954], ["N", 0.8343, 0.0049, 0.5957], ["N", 0.6708, 0.1716, 0.5957], ["N", 0.8365, 0.5051, 0.5957], ["N", 0.9975, 0.8375, 0.5947], ["N", 0.0017, 0.3386, 0.5967], ["Ga", 0.1664, 0.6658, 0.5542], ["Ga", 0.3334, 0.0006, 0.5535], ["Ga", 0.167, 0.1662, 0.5535], ["Ga", 0.3331, 0.5013, 0.5537], ["Ga", 0.5005, 0.8333, 0.5541], ["Ga", 0.4993, 0.3333, 0.5528], ["Ga", 0.6663, 0.6668, 0.5532], ["Ga", 0.8335, 0.0007, 0.5536], ["Ga", 0.6676, 0.1669, 0.5534], ["Ga", 0.8347, 0.5009, 0.5532], ["Ga", 0.9998, 0.8343, 0.5529], ["Ga", 0.9999, 0.3344, 0.5539], ["N", 0.0, 0.5, 0.5394], ["N", 0.1667, 0.8333, 0.5394], ["N", 0.0, 0.0, 0.5394], ["N", 0.1667, 0.3333, 0.5394], ["N", 0.3333, 0.6667, 0.5394], ["N", 0.3333, 0.1667, 0.5394], ["N", 0.5, 0.5, 0.5394], ["N", 0.6667, 0.8333, 0.5394], ["N", 0.5, 0.0, 0.5394], ["N", 0.6667, 0.3333, 0.5394], ["N", 0.8333, 0.6667, 0.5394], ["N", 0.8333, 0.1667, 0.5394], ["Ga", 0.0, 0.5, 0.4969], ["Ga", 0.1667, 0.8333, 0.4969], ["Ga", 0.0, 0.0, 0.4969], ["Ga", 0.1667, 0.3333, 0.4969], ["Ga", 0.3333, 0.6667, 0.4969], ["Ga", 0.3333, 0.1667, 0.4969], ["Ga", 0.5, 0.5, 0.4969], ["Ga", 0.6667, 0.8333, 0.4969], ["Ga", 0.5, 0.0, 0.4969], ["Ga", 0.6667, 0.3333, 0.4969], ["Ga", 0.8333, 0.6667, 0.4969], ["Ga", 0.8333, 0.1667, 0.4969], ["N", 0.1667, 0.6667, 0.483], ["N", 0.3333, 1.0, 0.483], ["N", 0.1667, 0.1667, 0.483], ["N", 0.3333, 0.5, 0.483], ["N", 0.5, 0.8333, 0.483], ["N", 0.5, 0.3333, 0.483], ["N", 0.6667, 0.6667, 0.483], ["N", 0.8333, 1.0, 0.483], ["N", 0.6667, 0.1667, 0.483], ["N", 0.8333, 0.5, 0.483], ["N", 0.0, 0.8333, 0.483], ["N", 1.0, 0.3333, 0.483], ["Ga", 0.1667, 0.6667, 0.4404], ["Ga", 0.3333, 1.0, 0.4404], ["Ga", 0.1667, 0.1667, 0.4404], ["Ga", 0.3333, 0.5, 0.4404], ["Ga", 0.5, 0.8333, 0.4404], ["Ga", 0.5, 0.3333, 0.4404], ["Ga", 0.6667, 0.6667, 0.4404], ["Ga", 0.8333, 1.0, 0.4404], ["Ga", 0.6667, 0.1667, 0.4404], ["Ga", 0.8333, 0.5, 0.4404], ["Ga", 0.0, 0.8333, 0.4404], ["Ga", 1.0, 0.3333, 0.4404], ["N", 0.0, 0.5, 0.4265], ["N", 0.1667, 0.8333, 0.4265], ["N", 0.0, 0.0, 0.4265], ["N", 0.1667, 0.3333, 0.4265], ["N", 0.3333, 0.6667, 0.4265], ["N", 0.3333, 0.1667, 0.4265], ["N", 0.5, 0.5, 0.4265], ["N", 0.6667, 0.8333, 0.4265], ["N", 0.5, 0.0, 0.4265], ["N", 0.6667, 0.3333, 0.4265], ["N", 0.8333, 0.6667, 0.4265], ["N", 0.8333, 0.1667, 0.4265], ["Ga", 0.0, 0.5, 0.384], ["Ga", 0.1667, 0.8333, 0.384], ["Ga", 0.0, 0.0, 0.384], ["Ga", 0.1667, 0.3333, 0.384], ["Ga", 0.3333, 0.6667, 0.384], ["Ga", 0.3333, 0.1667, 0.384], ["Ga", 0.5, 0.5, 0.384], ["Ga", 0.6667, 0.8333, 0.384], ["Ga", 0.5, 0.0, 0.384], ["Ga", 0.6667, 0.3333, 0.384], ["Ga", 0.8333, 0.6667, 0.384], ["Ga", 0.8333, 0.1667, 0.384], ["N", 0.1667, 0.6667, 0.3701], ["N", 0.3333, 1.0, 0.3701], ["N", 0.1667, 0.1667, 0.3701], ["N", 0.3333, 0.5, 0.3701], ["N", 0.5, 0.8333, 0.3701], ["N", 0.5, 0.3333, 0.3701], ["N", 0.6667, 0.6667, 0.3701], ["N", 0.8333, 1.0, 0.3701], ["N", 0.6667, 0.1667, 0.3701], ["N", 0.8333, 0.5, 0.3701], ["N", 0.0, 0.8333, 0.3701], ["N", 1.0, 0.3333, 0.3701], ["H", 0.3333, 1.0, 0.3479], ["H", 0.1667, 0.1667, 0.3479], ["H", 0.3333, 0.5, 0.3479], ["H", 0.5, 0.8333, 0.3479], ["H", 0.6667, 0.6667, 0.3479], ["H", 0.6667, 0.1667, 0.3479], ["H", 0.8333, 0.5, 0.3479], ["H", 0.0, 0.8333, 0.3479], ["H", 1.0, 0.3333, 0.3479], ["Ga", 0.9992, 0.5004, 0.9993], ["Ga", 0.1636, 0.8309, 0.0011], ["Ga", 0.0002, 0.999, 0.9991], ["Ga", 0.163, 0.329, 0.0011], ["Ga", 0.3313, 0.6704, 0.0004], ["Ga", 0.3294, 0.164, 0.0006], ["Ga", 0.499, 0.4998, 0.0067], ["Ga", 0.6634, 0.8375, 0.0003], ["Ga", 0.4982, 0.0017, 0.0006], ["Ga", 0.6704, 0.3358, 0.0003], ["Ga", 0.8366, 0.666, 0.9996], ["Ga", 0.8308, 0.1672, 0.9985], ["N", 0.164, 0.6654, 0.0147], ["N", 0.3302, 0.9992, 0.0145], ["N", 0.1642, 0.1634, 0.015], ["N", 0.3317, 0.501, 0.0135], ["N", 0.4969, 0.8341, 0.0152], ["N", 0.4986, 0.3319, 0.0136], ["N", 0.6677, 0.6685, 0.0126], ["N", 0.8343, 0.0008, 0.0129], ["N", 0.6639, 0.1677, 0.0142], ["N", 0.8348, 0.502, 0.015], ["N", 0.9979, 0.8334, 0.0143], ["N", 0.9991, 0.3343, 0.0135], ["Ga", 0.1658, 0.6663, 0.0566], ["Ga", 0.333, 0.9995, 0.0566], ["Ga", 0.166, 0.1654, 0.0568], ["Ga", 0.3315, 0.5003, 0.057], ["Ga", 0.4994, 0.8337, 0.0568], ["Ga", 0.5, 0.3312, 0.057], ["Ga", 0.6691, 0.6689, 0.0567], ["Ga", 0.8345, 0.0011, 0.0557], ["Ga", 0.6666, 0.1666, 0.0563], ["Ga", 0.8343, 0.5006, 0.0566], ["Ga", 0.0002, 0.8339, 0.0564], ["Ga", 0.9992, 0.3336, 0.0559], ["N", 0.0, 0.5, 0.0704], ["N", 0.1667, 0.8333, 0.0704], ["N", 0.0, 0.0, 0.0704], ["N", 0.1667, 0.3333, 0.0704], ["N", 0.3333, 0.6667, 0.0704], ["N", 0.3333, 0.1667, 0.0704], ["N", 0.5, 0.5, 0.0704], ["N", 0.6667, 0.8333, 0.0704], ["N", 0.5, 0.0, 0.0704], ["N", 0.6667, 0.3333, 0.0704], ["N", 0.8333, 0.6667, 0.0704], ["N", 0.8333, 0.1667, 0.0704], ["Ga", 0.0, 0.5, 0.1129], ["Ga", 0.1667, 0.8333, 0.1129], ["Ga", 0.0, 0.0, 0.1129], ["Ga", 0.1667, 0.3333, 0.1129], ["Ga", 0.3333, 0.6667, 0.1129], ["Ga", 0.3333, 0.1667, 0.1129], ["Ga", 0.5, 0.5, 0.1129], ["Ga", 0.6667, 0.8333, 0.1129], ["Ga", 0.5, 0.0, 0.1129], ["Ga", 0.6667, 0.3333, 0.1129], ["Ga", 0.8333, 0.6667, 0.1129], ["Ga", 0.8333, 0.1667, 0.1129], ["N", 0.1667, 0.6667, 0.1268], ["N", 0.3333, 1.0, 0.1268], ["N", 0.1667, 0.1667, 0.1268], ["N", 0.3333, 0.5, 0.1268], ["N", 0.5, 0.8333, 0.1268], ["N", 0.5, 0.3333, 0.1268], ["N", 0.6667, 0.6667, 0.1268], ["N", 0.8333, 1.0, 0.1268], ["N", 0.6667, 0.1667, 0.1268], ["N", 0.8333, 0.5, 0.1268], ["N", 0.0, 0.8333, 0.1268], ["N", 1.0, 0.3333, 0.1268], ["Ga", 0.1667, 0.6667, 0.1693], ["Ga", 0.3333, 1.0, 0.1693], ["Ga", 0.1667, 0.1667, 0.1693], ["Ga", 0.3333, 0.5, 0.1693], ["Ga", 0.5, 0.8333, 0.1693], ["Ga", 0.5, 0.3333, 0.1693], ["Ga", 0.6667, 0.6667, 0.1693], ["Ga", 0.8333, 1.0, 0.1693], ["Ga", 0.6667, 0.1667, 0.1693], ["Ga", 0.8333, 0.5, 0.1693], ["Ga", 0.0, 0.8333, 0.1693], ["Ga", 1.0, 0.3333, 0.1693], ["N", 0.0, 0.5, 0.1832], ["N", 0.1667, 0.8333, 0.1832], ["N", 0.0, 0.0, 0.1832], ["N", 0.1667, 0.3333, 0.1832], ["N", 0.3333, 0.6667, 0.1832], ["N", 0.3333, 0.1667, 0.1832], ["N", 0.5, 0.5, 0.1832], ["N", 0.6667, 0.8333, 0.1832], ["N", 0.5, 0.0, 0.1832], ["N", 0.6667, 0.3333, 0.1832], ["N", 0.8333, 0.6667, 0.1832], ["N", 0.8333, 0.1667, 0.1832], ["Ga", 0.0, 0.5, 0.2258], ["Ga", 0.1667, 0.8333, 0.2258], ["Ga", 0.0, 0.0, 0.2258], ["Ga", 0.1667, 0.3333, 0.2258], ["Ga", 0.3333, 0.6667, 0.2258], ["Ga", 0.3333, 0.1667, 0.2258], ["Ga", 0.5, 0.5, 0.2258], ["Ga", 0.6667, 0.8333, 0.2258], ["Ga", 0.5, 0.0, 0.2258], ["Ga", 0.6667, 0.3333, 0.2258], ["Ga", 0.8333, 0.6667, 0.2258], ["Ga", 0.8333, 0.1667, 0.2258], ["N", 0.1667, 0.6667, 0.2397], ["N", 0.3333, 1.0, 0.2397], ["N", 0.1667, 0.1667, 0.2397], ["N", 0.3333, 0.5, 0.2397], ["N", 0.5, 0.8333, 0.2397], ["N", 0.5, 0.3333, 0.2397], ["N", 0.6667, 0.6667, 0.2397], ["N", 0.8333, 1.0, 0.2397], ["N", 0.6667, 0.1667, 0.2397], ["N", 0.8333, 0.5, 0.2397], ["N", 0.0, 0.8333, 0.2397], ["N", 1.0, 0.3333, 0.2397], ["H", 0.3333, 1.0, 0.2619], ["H", 0.1667, 0.1667, 0.2619], ["H", 0.3333, 0.5, 0.2619], ["H", 0.5, 0.8333, 0.2619], ["H", 0.6667, 0.6667, 0.2619], ["H", 0.6667, 0.1667, 0.2619], ["H", 0.8333, 0.5, 0.2619], ["H", 0.0, 0.8333, 0.2619], ["H", 1.0, 0.3333, 0.2619], ["Ti", 0.5667, 0.0687, 0.7212], ["Ti", 0.1799, 0.4244, 0.7275], ["Ga", 0.5276, 0.0028, 0.8783], ["O", 0.004, 0.5291, 0.9595], ["O", 0.0198, 0.9902, 0.9581], ["Ga", 0.1502, 0.1318, 0.7231], ["Ti", 0.4842, 0.673, 0.8765], ["O", 0.7589, 0.6835, 0.7524], ["Ga", 0.3889, 0.3683, 0.8484], ["O", 0.0071, 0.6635, 0.9132], ["O", 0.8242, 0.6681, 0.6494], ["O", 0.8235, 0.4683, 0.7445], ["O", 0.5819, 0.722, 0.7879], ["O", 0.8463, 0.9616, 0.7687], ["Ti", 0.6461, 0.3296, 0.8849], ["O", 0.8039, 0.3433, 0.9106], ["O", 0.9777, 0.0482, 0.7018], ["O", 0.3459, 0.7029, 0.6516], ["O", 0.788, 0.1066, 0.8129], ["O", 0.1681, 0.7233, 0.6977], ["O", 0.3206, 0.1494, 0.9603], ["Ti", 0.5059, 0.8527, 0.9377], ["O", 0.9798, 0.218, 0.9091], ["O", 0.4391, 0.1099, 0.7021], ["O", 0.7161, 0.8322, 0.6488], ["O", 0.0407, 0.3945, 0.8627], ["O", 0.6606, 0.3563, 0.6474], ["O", 0.3166, 0.6832, 0.9608], ["O", 0.1273, 0.6784, 0.8516], ["O", 0.7435, 0.0753, 0.7288], ["O", 0.2024, 0.8644, 0.8117], ["Ti", 0.3471, 0.83, 0.8302], ["Ti", 0.8217, 0.9744, 0.7286], ["O", 0.9659, 0.4992, 0.6546], ["Ti", 0.6808, 0.503, 0.7375], ["O", 0.6945, 0.2331, 0.6926], ["Ti", 0.1329, 0.3602, 0.8931], ["Ti", 0.143, 0.9238, 0.7794], ["O", 0.9409, 0.7722, 0.8554], ["Ga", 0.3048, 0.0885, 0.8805], ["O", 0.6513, 0.1781, 0.861], ["Ti", 0.1771, 0.6718, 0.9349], ["O", 0.1731, 0.2959, 0.9629], ["O", 0.3698, 0.2004, 0.6506], ["O", 0.0906, 0.7508, 0.7605], ["Ga", 0.09, 0.7991, 0.7224], ["O", 0.1541, 0.9799, 0.737], ["Ga", 0.4822, 0.2178, 0.7753], ["O", 0.9297, 0.3311, 0.7789], ["O", 0.4864, 0.2036, 0.9007], ["O", 0.9778, 0.8512, 0.798], ["Ga", 0.2366, 0.2846, 0.7847], ["O", 0.1366, 0.8331, 0.6469], ["O", 0.3213, 0.8364, 0.9193], ["Ga", 0.8052, 0.1782, 0.9226], ["Ga", 0.0163, 0.1831, 0.6697], ["Ga", 0.6484, 0.1396, 0.8206], ["O", 0.5345, 0.3855, 0.7584], ["Ga", 0.0243, 0.6837, 0.6679], ["O", 0.1454, 0.5281, 0.9078], ["Ti", 0.8332, 0.4946, 0.9373], ["O", 0.5763, 0.3978, 0.8543], ["O", 0.2897, 0.1405, 0.7825], ["O", 0.0762, 0.2063, 0.8076], ["O", 0.8123, 0.1797, 0.9609], ["O", 0.4699, 0.9901, 0.9609], ["Ga", 0.6621, 0.5131, 0.6627], ["Ti", 0.0193, 0.5358, 0.875], ["Ti", 0.5241, 0.1789, 0.6684], ["O", 0.1022, 0.5192, 0.7418], ["O", 0.8363, 0.4954, 0.8598], ["Ti", 0.3383, 0.7293, 0.69], ["O", 0.4834, 0.9794, 0.8139], ["Ti", 0.7572, 0.7659, 0.7848], ["O", 0.1576, 0.8295, 0.9602], ["O", 0.193, 0.0064, 0.9149], ["O", 0.3536, 0.9641, 0.8661], ["Ti", 0.0187, 0.7326, 0.826], ["O", 0.991, 0.0128, 0.6502], ["O", 0.0971, 0.2187, 0.7505], ["O", 0.2648, 0.2924, 0.7036], ["O", 0.4787, 0.8256, 0.8608], ["O", 0.7393, 0.8265, 0.7046], ["O", 0.6532, 0.6873, 0.8694], ["O", 0.8653, 0.6844, 0.9594], ["O", 0.3269, 0.6786, 0.8117], ["Ti", 0.9672, 0.4997, 0.7676], ["O", 0.8723, 0.8183, 0.9091], ["Ti", 0.926, 0.1629, 0.7873], ["O", 0.63, 0.2885, 0.8049], ["Ga", 0.8732, 0.3258, 0.6775], ["O", 0.2921, 0.4569, 0.7634], ["O", 0.7004, 0.3936, 0.9624], ["Ti", 0.7279, 0.4655, 0.824], ["O", 0.5273, 0.1015, 0.7567], ["O", 0.869, 0.1934, 0.6504], ["O", 0.512, 0.0382, 0.6483], ["O", 0.7176, 0.5146, 0.9075], ["O", 0.9489, 0.7548, 0.6959], ["Ga", 0.3376, 0.3378, 0.6671], ["Ti", 0.851, 0.8499, 0.6727], ["O", 0.469, 0.8817, 0.7099], ["Ti", 0.7998, 0.6774, 0.8826], ["O", 0.6298, 0.0136, 0.9117], ["Ga", 0.3177, 0.9877, 0.9417], ["O", 0.6251, 0.8464, 0.9622], ["O", 0.0189, 0.3193, 0.6974], ["O", 0.9252, 0.5606, 0.8057], ["O", 0.2704, 0.1868, 0.8548], ["O", 0.6275, 0.4808, 0.7003], ["O", 0.1771, 0.3159, 0.6489], ["O", 0.3787, 0.4196, 0.811], ["O", 0.347, 0.4901, 0.8698], ["O", 0.4919, 0.4934, 0.6496], ["Ga", 0.3994, 0.5836, 0.7924], ["O", 0.4831, 0.7083, 0.9138], ["Ti", 0.179, 0.1722, 0.9392], ["Ti", 0.994, 0.8292, 0.9357], ["O", 0.7214, 0.6107, 0.8124], ["O", 0.3123, 0.5656, 0.7058], ["O", 0.2399, 0.2813, 0.9081]]}, "structure_after_r2scan": {"lattice_angstrom": [[9.567, 5.524, 0.0], [-9.567, 5.524, 0.0], [0.0, 0.0, 46.013]], "sites_fractional": [["Ga", 0.9974, 0.4982, 0.6119], ["Ga", 0.1649, 0.833, 0.6091], ["Ga", 0.001, 0.0013, 0.6094], ["Ga", 0.1679, 0.3328, 0.6088], ["Ga", 0.3347, 0.6709, 0.6117], ["Ga", 0.3363, 0.1669, 0.61], ["Ga", 0.4975, 0.4999, 0.6084], ["Ga", 0.6722, 0.835, 0.6103], ["Ga", 0.5019, 0.0016, 0.6091], ["Ga", 0.6671, 0.336, 0.6075], ["Ga", 0.8335, 0.6694, 0.6078], ["Ga", 0.8358, 0.1676, 0.6103], ["N", 0.165, 0.6632, 0.5967], ["N", 0.3336, 0.0, 0.5957], ["N", 0.1696, 0.1661, 0.5956], ["N", 0.3326, 0.5031, 0.5964], ["N", 0.504, 0.8348, 0.5968], ["N", 0.4993, 0.3344, 0.5946], ["N", 0.6643, 0.6653, 0.5953], ["N", 0.835, 0.0033, 0.5955], ["N", 0.6711, 0.17, 0.5957], ["N", 0.8363, 0.5028, 0.5956], ["N", 0.9978, 0.8352, 0.5948], ["N", 0.0019, 0.3362, 0.5965], ["Ga", 0.1662, 0.6655, 0.5541], ["Ga", 0.3332, 0.0003, 0.5535], ["Ga", 0.1672, 0.1661, 0.5534], ["Ga", 0.3331, 0.5009, 0.5537], ["Ga", 0.5006, 0.8333, 0.554], ["Ga", 0.4994, 0.3332, 0.5528], ["Ga", 0.6663, 0.6667, 0.5531], ["Ga", 0.8335, 0.0006, 0.5535], ["Ga", 0.6677, 0.1669, 0.5534], ["Ga", 0.8346, 0.5007, 0.5533], ["Ga", 0.9999, 0.834, 0.553], ["Ga", 0.0001, 0.3342, 0.5538], ["N", 0.0, 0.5, 0.5394], ["N", 0.1667, 0.8333, 0.5394], ["N", 0.0, 0.0, 0.5394], ["N", 0.1667, 0.3333, 0.5394], ["N", 0.3333, 0.6667, 0.5394], ["N", 0.3333, 0.1667, 0.5394], ["N", 0.5, 0.5, 0.5394], ["N", 0.6667, 0.8333, 0.5394], ["N", 0.5, 0.0, 0.5394], ["N", 0.6667, 0.3333, 0.5394], ["N", 0.8333, 0.6667, 0.5394], ["N", 0.8333, 0.1667, 0.5394], ["Ga", 0.0, 0.5, 0.4969], ["Ga", 0.1667, 0.8333, 0.4969], ["Ga", 0.0, 0.0, 0.4969], ["Ga", 0.1667, 0.3333, 0.4969], ["Ga", 0.3333, 0.6667, 0.4969], ["Ga", 0.3333, 0.1667, 0.4969], ["Ga", 0.5, 0.5, 0.4969], ["Ga", 0.6667, 0.8333, 0.4969], ["Ga", 0.5, 0.0, 0.4969], ["Ga", 0.6667, 0.3333, 0.4969], ["Ga", 0.8333, 0.6667, 0.4969], ["Ga", 0.8333, 0.1667, 0.4969], ["N", 0.1667, 0.6667, 0.483], ["N", 0.3333, 1.0, 0.483], ["N", 0.1667, 0.1667, 0.483], ["N", 0.3333, 0.5, 0.483], ["N", 0.5, 0.8333, 0.483], ["N", 0.5, 0.3333, 0.483], ["N", 0.6667, 0.6667, 0.483], ["N", 0.8333, 1.0, 0.483], ["N", 0.6667, 0.1667, 0.483], ["N", 0.8333, 0.5, 0.483], ["N", 0.0, 0.8333, 0.483], ["N", 1.0, 0.3333, 0.483], ["Ga", 0.1667, 0.6667, 0.4404], ["Ga", 0.3333, 1.0, 0.4404], ["Ga", 0.1667, 0.1667, 0.4404], ["Ga", 0.3333, 0.5, 0.4404], ["Ga", 0.5, 0.8333, 0.4404], ["Ga", 0.5, 0.3333, 0.4404], ["Ga", 0.6667, 0.6667, 0.4404], ["Ga", 0.8333, 1.0, 0.4404], ["Ga", 0.6667, 0.1667, 0.4404], ["Ga", 0.8333, 0.5, 0.4404], ["Ga", 0.0, 0.8333, 0.4404], ["Ga", 1.0, 0.3333, 0.4404], ["N", 0.0, 0.5, 0.4265], ["N", 0.1667, 0.8333, 0.4265], ["N", 0.0, 0.0, 0.4265], ["N", 0.1667, 0.3333, 0.4265], ["N", 0.3333, 0.6667, 0.4265], ["N", 0.3333, 0.1667, 0.4265], ["N", 0.5, 0.5, 0.4265], ["N", 0.6667, 0.8333, 0.4265], ["N", 0.5, 0.0, 0.4265], ["N", 0.6667, 0.3333, 0.4265], ["N", 0.8333, 0.6667, 0.4265], ["N", 0.8333, 0.1667, 0.4265], ["Ga", 0.0, 0.5, 0.384], ["Ga", 0.1667, 0.8333, 0.384], ["Ga", 0.0, 0.0, 0.384], ["Ga", 0.1667, 0.3333, 0.384], ["Ga", 0.3333, 0.6667, 0.384], ["Ga", 0.3333, 0.1667, 0.384], ["Ga", 0.5, 0.5, 0.384], ["Ga", 0.6667, 0.8333, 0.384], ["Ga", 0.5, 0.0, 0.384], ["Ga", 0.6667, 0.3333, 0.384], ["Ga", 0.8333, 0.6667, 0.384], ["Ga", 0.8333, 0.1667, 0.384], ["N", 0.1667, 0.6667, 0.3701], ["N", 0.3333, 1.0, 0.3701], ["N", 0.1667, 0.1667, 0.3701], ["N", 0.3333, 0.5, 0.3701], ["N", 0.5, 0.8333, 0.3701], ["N", 0.5, 0.3333, 0.3701], ["N", 0.6667, 0.6667, 0.3701], ["N", 0.8333, 1.0, 0.3701], ["N", 0.6667, 0.1667, 0.3701], ["N", 0.8333, 0.5, 0.3701], ["N", 0.0, 0.8333, 0.3701], ["N", 1.0, 0.3333, 0.3701], ["H", 0.3333, 1.0, 0.3479], ["H", 0.1667, 0.1667, 0.3479], ["H", 0.3333, 0.5, 0.3479], ["H", 0.5, 0.8333, 0.3479], ["H", 0.6667, 0.6667, 0.3479], ["H", 0.6667, 0.1667, 0.3479], ["H", 0.8333, 0.5, 0.3479], ["H", 0.0, 0.8333, 0.3479], ["H", 1.0, 0.3333, 0.3479], ["Ga", 0.9999, 0.4988, 0.999], ["Ga", 0.165, 0.8297, 0.0013], ["Ga", 0.0008, 0.9974, 0.9991], ["Ga", 0.1642, 0.3266, 0.9998], ["Ga", 0.3311, 0.6678, 0.9998], ["Ga", 0.3313, 0.162, 0.0008], ["Ga", 0.4996, 0.4994, 0.0061], ["Ga", 0.6641, 0.8352, 0.0003], ["Ga", 0.4986, 0.9985, 0.0001], ["Ga", 0.6705, 0.3358, 0.0], ["Ga", 0.8367, 0.6649, 0.9996], ["Ga", 0.8309, 0.1643, 0.9985], ["N", 0.1645, 0.6633, 0.0145], ["N", 0.3319, 0.9974, 0.0147], ["N", 0.1657, 0.1622, 0.0148], ["N", 0.3314, 0.4987, 0.0133], ["N", 0.497, 0.8318, 0.015], ["N", 0.4996, 0.3317, 0.0136], ["N", 0.6686, 0.6667, 0.013], ["N", 0.8345, 0.998, 0.0133], ["N", 0.6648, 0.1669, 0.0136], ["N", 0.8359, 0.5007, 0.0147], ["N", 0.999, 0.8319, 0.0143], ["N", 0.0001, 0.3319, 0.0129], ["Ga", 0.1659, 0.666, 0.0564], ["Ga", 0.3333, 0.9992, 0.0566], ["Ga", 0.166, 0.1654, 0.0565], ["Ga", 0.3313, 0.5, 0.0567], ["Ga", 0.4993, 0.8334, 0.0566], ["Ga", 0.5001, 0.3314, 0.0569], ["Ga", 0.669, 0.6686, 0.0566], ["Ga", 0.8343, 0.0004, 0.0558], ["Ga", 0.6665, 0.1664, 0.0559], ["Ga", 0.8345, 0.5005, 0.0564], ["Ga", 0.0001, 0.8338, 0.0563], ["Ga", 0.9995, 0.3332, 0.0556], ["N", 0.0, 0.5, 0.0704], ["N", 0.1667, 0.8333, 0.0704], ["N", 0.0, 0.0, 0.0704], ["N", 0.1667, 0.3333, 0.0704], ["N", 0.3333, 0.6667, 0.0704], ["N", 0.3333, 0.1667, 0.0704], ["N", 0.5, 0.5, 0.0704], ["N", 0.6667, 0.8333, 0.0704], ["N", 0.5, 0.0, 0.0704], ["N", 0.6667, 0.3333, 0.0704], ["N", 0.8333, 0.6667, 0.0704], ["N", 0.8333, 0.1667, 0.0704], ["Ga", 0.0, 0.5, 0.1129], ["Ga", 0.1667, 0.8333, 0.1129], ["Ga", 0.0, 0.0, 0.1129], ["Ga", 0.1667, 0.3333, 0.1129], ["Ga", 0.3333, 0.6667, 0.1129], ["Ga", 0.3333, 0.1667, 0.1129], ["Ga", 0.5, 0.5, 0.1129], ["Ga", 0.6667, 0.8333, 0.1129], ["Ga", 0.5, 0.0, 0.1129], ["Ga", 0.6667, 0.3333, 0.1129], ["Ga", 0.8333, 0.6667, 0.1129], ["Ga", 0.8333, 0.1667, 0.1129], ["N", 0.1667, 0.6667, 0.1268], ["N", 0.3333, 1.0, 0.1268], ["N", 0.1667, 0.1667, 0.1268], ["N", 0.3333, 0.5, 0.1268], ["N", 0.5, 0.8333, 0.1268], ["N", 0.5, 0.3333, 0.1268], ["N", 0.6667, 0.6667, 0.1268], ["N", 0.8333, 1.0, 0.1268], ["N", 0.6667, 0.1667, 0.1268], ["N", 0.8333, 0.5, 0.1268], ["N", 0.0, 0.8333, 0.1268], ["N", 1.0, 0.3333, 0.1268], ["Ga", 0.1667, 0.6667, 0.1693], ["Ga", 0.3333, 1.0, 0.1693], ["Ga", 0.1667, 0.1667, 0.1693], ["Ga", 0.3333, 0.5, 0.1693], ["Ga", 0.5, 0.8333, 0.1693], ["Ga", 0.5, 0.3333, 0.1693], ["Ga", 0.6667, 0.6667, 0.1693], ["Ga", 0.8333, 1.0, 0.1693], ["Ga", 0.6667, 0.1667, 0.1693], ["Ga", 0.8333, 0.5, 0.1693], ["Ga", 0.0, 0.8333, 0.1693], ["Ga", 1.0, 0.3333, 0.1693], ["N", 0.0, 0.5, 0.1832], ["N", 0.1667, 0.8333, 0.1832], ["N", 0.0, 0.0, 0.1832], ["N", 0.1667, 0.3333, 0.1832], ["N", 0.3333, 0.6667, 0.1832], ["N", 0.3333, 0.1667, 0.1832], ["N", 0.5, 0.5, 0.1832], ["N", 0.6667, 0.8333, 0.1832], ["N", 0.5, 0.0, 0.1832], ["N", 0.6667, 0.3333, 0.1832], ["N", 0.8333, 0.6667, 0.1832], ["N", 0.8333, 0.1667, 0.1832], ["Ga", 0.0, 0.5, 0.2258], ["Ga", 0.1667, 0.8333, 0.2258], ["Ga", 0.0, 0.0, 0.2258], ["Ga", 0.1667, 0.3333, 0.2258], ["Ga", 0.3333, 0.6667, 0.2258], ["Ga", 0.3333, 0.1667, 0.2258], ["Ga", 0.5, 0.5, 0.2258], ["Ga", 0.6667, 0.8333, 0.2258], ["Ga", 0.5, 0.0, 0.2258], ["Ga", 0.6667, 0.3333, 0.2258], ["Ga", 0.8333, 0.6667, 0.2258], ["Ga", 0.8333, 0.1667, 0.2258], ["N", 0.1667, 0.6667, 0.2397], ["N", 0.3333, 1.0, 0.2397], ["N", 0.1667, 0.1667, 0.2397], ["N", 0.3333, 0.5, 0.2397], ["N", 0.5, 0.8333, 0.2397], ["N", 0.5, 0.3333, 0.2397], ["N", 0.6667, 0.6667, 0.2397], ["N", 0.8333, 1.0, 0.2397], ["N", 0.6667, 0.1667, 0.2397], ["N", 0.8333, 0.5, 0.2397], ["N", 0.0, 0.8333, 0.2397], ["N", 1.0, 0.3333, 0.2397], ["H", 0.3333, 1.0, 0.2619], ["H", 0.1667, 0.1667, 0.2619], ["H", 0.3333, 0.5, 0.2619], ["H", 0.5, 0.8333, 0.2619], ["H", 0.6667, 0.6667, 0.2619], ["H", 0.6667, 0.1667, 0.2619], ["H", 0.8333, 0.5, 0.2619], ["H", 0.0, 0.8333, 0.2619], ["H", 1.0, 0.3333, 0.2619], ["Ti", 0.567, 0.0506, 0.7189], ["Ti", 0.1922, 0.405, 0.7272], ["Ga", 0.5169, 0.9738, 0.8784], ["O", 0.9995, 0.5142, 0.9588], ["O", 0.0278, 0.9884, 0.9587], ["Ga", 0.1503, 0.1137, 0.7216], ["Ti", 0.4926, 0.6573, 0.8761], ["O", 0.7825, 0.6731, 0.7518], ["Ga", 0.3981, 0.3511, 0.8474], ["O", 0.015, 0.6704, 0.9164], ["O", 0.8209, 0.6625, 0.649], ["O", 0.8492, 0.4604, 0.7383], ["O", 0.5979, 0.6956, 0.7882], ["O", 0.8504, 0.945, 0.7682], ["Ti", 0.6518, 0.3065, 0.8832], ["O", 0.7901, 0.3192, 0.9125], ["O", 0.9754, 0.0319, 0.7012], ["O", 0.3425, 0.6904, 0.6511], ["O", 0.7991, 0.0854, 0.8154], ["O", 0.1681, 0.7018, 0.6978], ["O", 0.3283, 0.143, 0.9607], ["Ti", 0.4955, 0.8231, 0.9382], ["O", 0.9608, 0.2005, 0.9069], ["O", 0.4388, 0.0966, 0.7019], ["O", 0.7211, 0.834, 0.6484], ["O", 0.0691, 0.3688, 0.8582], ["O", 0.661, 0.3511, 0.6475], ["O", 0.3126, 0.6682, 0.9601], ["O", 0.1355, 0.6502, 0.8465], ["O", 0.7418, 0.0516, 0.725], ["O", 0.2056, 0.8437, 0.8109], ["Ti", 0.3477, 0.8043, 0.8281], ["Ti", 0.8201, 0.9518, 0.7277], ["O", 0.9654, 0.4884, 0.6541], ["Ti", 0.7029, 0.4936, 0.7361], ["O", 0.694, 0.2211, 0.6923], ["Ti", 0.1218, 0.3312, 0.8938], ["Ti", 0.1603, 0.9149, 0.7783], ["O", 0.9494, 0.7312, 0.8559], ["Ga", 0.306, 0.0712, 0.8801], ["O", 0.6471, 0.1488, 0.8616], ["Ti", 0.1694, 0.6561, 0.9327], ["O", 0.1787, 0.2913, 0.9617], ["O", 0.3705, 0.1958, 0.6503], ["O", 0.1129, 0.7477, 0.76], ["Ga", 0.0925, 0.7829, 0.7221], ["O", 0.1548, 0.9646, 0.7359], ["Ga", 0.4986, 0.2006, 0.7743], ["O", 0.916, 0.2875, 0.7743], ["O", 0.4886, 0.1918, 0.8989], ["O", 0.9904, 0.8419, 0.7969], ["Ga", 0.2469, 0.2663, 0.7832], ["O", 0.1363, 0.8222, 0.6471], ["O", 0.3181, 0.8178, 0.9186], ["Ga", 0.7876, 0.1511, 0.923], ["Ga", 0.0173, 0.1742, 0.6695], ["Ga", 0.6544, 0.1125, 0.8214], ["O", 0.5693, 0.3758, 0.7595], ["Ga", 0.0299, 0.6712, 0.6682], ["O", 0.1292, 0.5083, 0.9046], ["Ti", 0.832, 0.4822, 0.9366], ["O", 0.5891, 0.3844, 0.8521], ["O", 0.3063, 0.1263, 0.7807], ["O", 0.0865, 0.1851, 0.806], ["O", 0.8124, 0.1451, 0.9607], ["O", 0.4696, 0.975, 0.9607], ["Ga", 0.6625, 0.5071, 0.6631], ["Ti", 0.0304, 0.5017, 0.8673], ["Ti", 0.5241, 0.1731, 0.6685], ["O", 0.122, 0.5031, 0.7447], ["O", 0.8405, 0.4324, 0.8551], ["Ti", 0.3375, 0.708, 0.6895], ["O", 0.4884, 0.9577, 0.8133], ["Ti", 0.7757, 0.7504, 0.7847], ["O", 0.1616, 0.8236, 0.9609], ["O", 0.2002, 0.9965, 0.9154], ["O", 0.3481, 0.9425, 0.8655], ["Ti", 0.0138, 0.7086, 0.8213], ["O", 0.9959, 0.0077, 0.6496], ["O", 0.1088, 0.206, 0.7496], ["O", 0.263, 0.2761, 0.7025], ["O", 0.4723, 0.8003, 0.8601], ["O", 0.7406, 0.8045, 0.7035], ["O", 0.6671, 0.6878, 0.8676], ["O", 0.8623, 0.6769, 0.9595], ["O", 0.3386, 0.6609, 0.8085], ["Ti", 0.9697, 0.4634, 0.7656], ["O", 0.8876, 0.8255, 0.9087], ["Ti", 0.9288, 0.1347, 0.7878], ["O", 0.6419, 0.2626, 0.8044], ["Ga", 0.8747, 0.3151, 0.6781], ["O", 0.3153, 0.4397, 0.761], ["O", 0.6972, 0.3863, 0.9617], ["Ti", 0.7366, 0.4389, 0.8233], ["O", 0.5324, 0.0777, 0.7553], ["O", 0.8706, 0.1861, 0.6502], ["O", 0.5129, 0.0344, 0.6479], ["O", 0.7389, 0.5116, 0.9036], ["O", 0.952, 0.7399, 0.6956], ["Ga", 0.3385, 0.3341, 0.6665], ["Ti", 0.8539, 0.8409, 0.6715], ["O", 0.4698, 0.8635, 0.7078], ["Ti", 0.8125, 0.6826, 0.883], ["O", 0.6184, 0.987, 0.9118], ["Ga", 0.3212, 0.9755, 0.9419], ["O", 0.6189, 0.8213, 0.9622], ["O", 0.0209, 0.3075, 0.6975], ["O", 0.9412, 0.5333, 0.8023], ["O", 0.2791, 0.1703, 0.8533], ["O", 0.6275, 0.4664, 0.7006], ["O", 0.1777, 0.3103, 0.6485], ["O", 0.3884, 0.3993, 0.8098], ["O", 0.3675, 0.4769, 0.8688], ["O", 0.4938, 0.4897, 0.6496], ["Ga", 0.4127, 0.5634, 0.791], ["O", 0.4807, 0.6859, 0.9137], ["Ti", 0.1845, 0.1586, 0.9405], ["Ti", 0.9975, 0.819, 0.9366], ["O", 0.7677, 0.608, 0.8127], ["O", 0.318, 0.544, 0.704], ["O", 0.2269, 0.2533, 0.9067]]}, "definitions": "The barrier for holes is the channel's valence edge less the insulator's, and that for electrons is the insulator's conduction edge less the channel's. By our own rule, the glass's valence edge passes over one filled level for every 20 anions, which in oxides usually puts it 0.2 to 0.7 eV under the highest, and with nitrogen can put it further. Its conduction edge passes over up to as many empty levels that are spread over fewer than ten atoms.", "notes_on_the_results": {"known_limit": "Against 12 measured cases on GaN and SiC, ten of this method's conduction edges were within about 0.8 eV, as often high as low. MgO's was about 3 eV too low, and that of an oxide of Al and Ti 1.5 eV too high. So a change in the barrier for electrons between insulators was no better than predicting none. "}, "run_times": ["r²SCAN and HSE06 on the channel's crystal (4 atoms): 11 s on 16 vCPUs (Intel Xeon).", "melt, quench and vibrations of the glass with PET-MAD, 6 runs (112 atoms): 2,426 to 2,593 s each on 4 vCPUs (AMD EPYC).", "r²SCAN relaxation of the glass in the DFT code, 6 runs (112 atoms): 169 to 519 s each on 16 vCPUs (AMD EPYC).", "levels of the glass in the DFT code, once with HSE06 and twice with dielectric-dependent PBE0, 6 runs (112 atoms): 354 to 638 s each on 16 vCPUs (AMD EPYC).", "melt and quench of the insulator on the channel with PET-MAD, 10 runs (289 atoms): 743 to 1,578 s each on 16 vCPUs (AMD EPYC, Intel Xeon).", "r²SCAN relaxation of the stack in the DFT code, 10 runs (379 atoms): 341 to 715 s each on 16 vCPUs (AMD EPYC)."]}